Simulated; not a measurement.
{"formula": "Cs2AgBiBr6", "space_group": "Fm-3m", "property": "the gap in a hybrid that is tuned to an exact condition in this crystal", "method": {"name": "an optimally tuned hybrid, starting from the crystal as relaxed in r²SCAN+rVV10", "program": "Our DFT code; Quantum ESPRESSO 7.5 and the patched development version 8.0dev_s227 for the tuning; Wannier90 4.0.3", "run_in": "an optimally tuned hybrid with spin–orbit coupling", "in_general": "It is a PBE-based variant of Wing et al.'s hybrid (arXiv:2012.03278). Exact exchange has a share 1/ε∞ at long range. At short range it is tuned until removing an electron from a valence Wannier function costs its level's depth. Elements beyond Ni bring spin–orbit coupling. On 16 simple solids' measured cells, ours missed measured gaps by 0.13 eV on average, 0.4 at worst, allowing for omitted zero-point motion. Quantum ESPRESSO gives the energies, Wannier90 the function, pydefect the images' term and our DFT code the bands. Our own scripts find the share and the function's level and spread, and take spin–orbit coupling and off-mesh edges from a simpler hybrid.", "caveats": ["With r²SCAN's permittivity in place of a hybrid's, this version's gaps lay 0.1 eV under the published method's on average in 16 solids, and 0.3 eV under at most."]}, "notes": ["The crystal as relaxed in r²SCAN+rVV10 was calculated, with no atom moved, in a hybrid based on PBE whose share of exact exchange changes smoothly with the distance between electrons, from one value to another, and is half-way at 1.3 Å. That distance, set by a range parameter of 0.2 per bohr, is held fixed. Quantum ESPRESSO and Wannier90 tuned the share, and our DFT code gave the bands.", "None of the solids behind this hybrid's stated error has an element beyond Ba, so its error here may be larger."], "structure": {"cell": {"a": 11.236}, "sites": [["Cs", "8c", 0.25, 0.25, 0.25], ["Ag", "4a", 0, 0, 0], ["Bi", "4b", 0.5, 0.5, 0.5], ["Br", "24e", 0.2472, 0, 0]], "relaxed_in": "r²SCAN+rVV10", "starting_structure": "a calculated one from the Materials Project"}, "values": {"band_gap_by_the_optimally_tuned_hybrid_in_eV": 2.62, "excess_of_the_least_direct_gap_over_the_band_gap_by_the_optimally_tuned_hybrid_in_eV": 0.6, "tuned_share_of_exact_exchange_at_short_range_in_%": 42.4, "spread_of_the_Wannier_function_that_it's_tuned_on_in_Å²": 1.97}, "notes_on_the_results": {"notes": ["At long range the share is 21.7%, the inverse of the electronic permittivity, which by perturbation theory in r²SCAN is 4.60.", "The share at short range was tuned on a Wannier function of the topmost isolated valence bands (23 per formula unit). Of the functions nearest to Br, which make up 82% of the levels near the valence top, it had the highest mean level in a first trial. Its centre is at Br, and its spread is 1.97 Å².", "In exact theory, taking an electron out of the highest filled level costs just that level's depth. A solid's bands are too spread out to show whether a hybrid obeys this, so it is asked of the function. In a cell of 40 atoms, with 0.40 eV added for the hole's periodic images, taking the electron out cost 0.31 eV more than the depth at a share of 29%, and 0.01 eV more than the depth at a share of 42%. A straight line through those gives the tuned share, 42.4%. An error of a tenth in the images' term would move that by 1.7 points.", "Band gap in the tuned hybrid, with spin–orbit coupling: 2.62 eV, indirect, from X to L. The least direct gap is 3.22 eV, at X. Without the coupling the band gap is 2.99 eV."]}, "run_times": {"this_calculation": ["Our DFT code, r²SCAN DFPT permittivity and Born charges with their ground state (10 atoms, 4×4×4 k-mesh, 4×4×4 k-mesh for the field's response in a reduced basis): 59 s on 16 vCPUs (Intel Xeon).", "pydefect, image-charge correction: 2 s on 4 vCPUs (AMD EPYC).", "Our DFT code, PBE-based global hybrid single point with band energies (10 atoms, 3×3×3 k-mesh, bands at 4 k-points): 29 s on 16 vCPUs (AMD EPYC).", "Our DFT code, range-separated hybrid single point (10 atoms, 3×3×3 k-mesh): 18 s on 16 vCPUs (Intel Xeon).", "Our DFT code, r²SCAN+SOC single point with band energies (10 atoms, 16 k-points, with a search for the band edges over many further k-points): 72 s on 16 vCPUs (Intel Xeon).", "Our DFT code, PBE-based global hybrid+SOC single point with band energies (10 atoms, 3×3×3 k-mesh, bands at 3 k-points): 6.0 min on 16 vCPUs (Intel Xeon)."]}}